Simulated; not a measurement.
{"guest": "Ni", "face": "PtSi(011)", "about": "Ni in place of Pt, from the face inwards. That bears on whether it gathers at the face of a growing film of PtSi, or is buried in it. The face was cut from the crystal with a = 5.66, b = 3.63, c = 5.97 Å, with Si outermost.", "method": "Plane-wave PAW DFT in VASP 6.6.1, with its usual datasets at 450 eV. rev-vdW-DF2 made the structures, from the proposals of the learned potential PET-MAD. RPBE, BEEF-vdW and r²SCAN+rVV10 are single points on those, with all lengths scaled to each one's own lattice. The face is an ideal one, in a small cell with no other defect, and energies are electronic unless they say otherwise. The slab is Pt32Si32, 11.3 Å thick with its lowest 20 atoms held, in a cell of 0.79 nm² by 24.9 Å. Its k-mesh is 3×3 for structures and 4×4 shifted for energies, which are extrapolated from a Gaussian smearing of 0.2 eV, and have a dipole correction. The slab's runs have no spin, and each state was tested for a magnet from one start in rev-vdW-DF2. As the clean slab relaxed, an atom moved by 0.34 Å from the ideal cut. Against rev-vdW-DF2's, lengths are +0.7% in RPBE, +0.5% in BEEF-vdW, -0.5% in r²SCAN+rVV10. The guest is counted from ferromagnetic solid Ni, and the atom that it replaces from solid Pt, which needn't be in equilibrium with this compound.", "search": "One Pt atom was replaced in each of 2 of its planes. At each site, PET-MAD relaxed 32 starts up to 1.5 Å off the site, and DFT the lowest one or two that stayed within 2.4 Å of it and left the other atoms on theirs. Any structure in which whole planes of the film had slid was set aside, even if lower, since these values are for the unfaulted film. The guest may be lower between the atoms, on top of the face, or where a neighbour has filled the site, none of which is sought here, and nor is any barrier.", "known_errors": ["Our check against measurements, mostly quoted ones, had only lone atoms in pure metals, with no halogen and only two on a lattice site. It added the interstitials' zero-point energies. For the deepest H's energy against the enthalpy of solution in the bulk, in 14 cases (H), rev-vdW-DF2 was off by a mean 0.11 eV (24% of their mean size), and by 21% in the changes between them, which met our mark. The first figure is 42% in RPBE, 52% in BEEF-vdW and 23% in r²SCAN+rVV10. For the face's state against the deepest, beside the enthalpy of segregation, in 15 cases (C, S, Si and H), rev-vdW-DF2 was off by a mean 0.29 eV (23% of their mean size), and by 56% in the changes between them, which missed our mark. The first figure is 25% in RPBE, 25% in BEEF-vdW and 30% in r²SCAN+rVV10. Those on a lattice site were off by 0.70 eV (50%) and 0.75 eV (79%), against measurements that we had marked beforehand as weak.", "In random samples, the differences between a case's states and tops moved by a mean 0.01 eV (1% of their mean size) and at most 0.10 eV, in 174 cases, with two more k-points each way in rev-vdW-DF2. Lone atoms' formation energies then moved by a mean 0.01 eV (1% of their mean size) and at most 0.14 eV, in 171 cases. The Bader charges' grid wasn't tested.", "Our DFT code, a second code with its own datasets, differed on the energies between states and tops by a mean 0.02 eV (1% of their mean size) and at most 0.14 eV, in 122 cases, and in r²SCAN+rVV10 by a mean 0.02 eV (1% of their mean size) and at most 0.15 eV, in 122 cases. It didn't repeat the formation energies.", "On lattice sites, a larger slab moved those differences in rev-vdW-DF2 by a mean 0.11 eV (13% of their mean size) and at most 0.53 eV, in 18 cases, and the formation energies by a mean 0.09 eV (5% of their mean size) and at most 0.59 eV, in 20 cases.", "Between the atoms, a larger slab moved those differences in rev-vdW-DF2 by a mean 0.08 eV (4% of their mean size) and at most 0.37 eV, in 9 cases, and the formation energies by a mean 0.05 eV (4% of their mean size) and at most 0.20 eV, in 9 cases.", "With three times the starts, on the same potential, 1 of 119 states and 1 of 15 tops were new or over 0.05 eV lower."], "sites": [{"site_under_the_outermost_atoms_Å": 1.0, "the_guest_lies": "in the site", "formation_energy_eV": {"rev-vdW-DF2": 0.53, "RPBE": 0.59, "BEEF-vdW": 0.51, "r²SCAN+rVV10": 0.67, "range": "0.16 eV, 28% of their mean size", "signs": "agree"}, "energy_over_that_at_4.0_Å_eV": {"rev-vdW-DF2": 0.22, "RPBE": 0.24, "BEEF-vdW": 0.23, "r²SCAN+rVV10": 0.25, "range": "0.03 eV, 13% of their mean size", "signs": "agree"}, "in_rev-vdW-DF2": {"move_off_the_site_Å": 0.1, "height_over_the_clean_face's_outermost_atoms_Å": -1.05, "nearest_neighbours_Å": {"Si": [2.25, 2.37, 2.41, 2.41, 2.42]}, "bader_charge_e": -0.29, "largest_move_of_a_film_atom_Å": 0.15, "it_and_its_neighbours_Å": "Ni 0.00 0.00 -1.05; Si -0.31 -1.05 -3.02; Si 2.19 -0.49 -1.83; Si -2.17 -0.48 -0.11; Si 0.95 -2.00 -0.09; Si 0.06 2.28 -1.86"}}, {"site_under_the_outermost_atoms_Å": 4.0, "the_guest_lies": "in the site", "formation_energy_eV": {"rev-vdW-DF2": 0.31, "RPBE": 0.35, "BEEF-vdW": 0.29, "r²SCAN+rVV10": 0.42, "range": "0.13 eV, 38% of their mean size", "signs": "agree"}, "in_rev-vdW-DF2": {"move_off_the_site_Å": 0.04, "height_over_the_clean_face's_outermost_atoms_Å": -3.99, "nearest_neighbours_Å": {"Si": [2.32, 2.36, 2.38, 2.38, 2.53, 2.75], "Pt": [2.82]}, "bader_charge_e": -0.24, "largest_move_of_a_film_atom_Å": 0.14, "it_and_its_neighbours_Å": "Ni 0.00 0.00 -3.99; Si 0.84 0.61 -6.07; Si -0.01 2.20 -3.13; Si 2.19 -0.42 -3.16; Si 0.90 -1.95 -5.02; Si -2.25 -0.47 -5.06; Si -0.94 -1.56 -1.93; Pt -1.29 -2.50 -4.18"}}], "run_times": ["rev-vdW-DF2 single points on a crystal at several volumes in VASP, 3 runs (1 to 8 atoms): 353 to 790 s each on 16 vCPUs (AMD EPYC, Intel Xeon).", "RPBE single points on a crystal at several volumes in VASP, 3 runs (1 to 8 atoms): 21 to 208 s each on 16 vCPUs (AMD EPYC).", "BEEF-vdW single points on a crystal at several volumes in VASP, 3 runs (1 to 8 atoms): 380 to 862 s each on 16 vCPUs (AMD EPYC).", "r²SCAN+rVV10 single points on a crystal at several volumes in VASP, 3 runs (1 to 8 atoms): 106 to 845 s each on 16 vCPUs (AMD EPYC).", "a search with the learned potential PET-MAD, 3 runs (64 atoms): 44 to 110 s each on 16 vCPUs (AMD EPYC, Intel Xeon).", "rev-vdW-DF2 relaxation of a slab in VASP, with the learned potential PET-MAD choosing the steps, 4 runs (64 atoms): 709 to 879 s each on 16 vCPUs (AMD EPYC, Intel Xeon).", "rev-vdW-DF2 single point on a slab in VASP, with Bader's charges by critic2, 3 runs (64 atoms): 338 to 441 s each on 16 vCPUs (AMD EPYC, Intel Xeon).", "RPBE, BEEF-vdW and r²SCAN+rVV10 single points on a slab in VASP, 3 runs (64 atoms): 1,931 to 2,757 s each on 16 vCPUs (AMD EPYC, Intel Xeon).", "rev-vdW-DF2 test for spin in VASP, 3 runs (64 atoms): 1,245 to 11,959 s each on 16 vCPUs (AMD EPYC, Intel Xeon)."]}